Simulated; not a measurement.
{"formula": "MgAu6In", "space_group": "I4/mmm", "property": "electric field gradients and quadrupole couplings", "method": {"name": "r²SCAN", "program": "dft", "known_error": "These runs use's own PAW data, which differ from the ground state's."}, "notes": ["The gradients are for atoms at rest. Vzz is the tensor's principal value of largest size. A coupling is the size of eQVzz/h, for the isotope's tabulated quadrupole moment Q (Stone, IAEA, INDC(NDS)-0833, 2021). A site's number counts its element's sites in the structure's order.", "Spin–orbit coupling is left out, which can move the gradients at and beside Au and In. In our tests it moved some heavy elements' by next to nothing, and Bi's in Bi₂Se₃ by over half."], "caution": "Some of these results are doubtful; see the notes after them.", "structure": {"cell": {"a": 5.033, "c": 11.474}, "sites": [["Mg", "2a", 0, 0, 0], ["Au", "4e", 0, 0, 0.2451], ["Au", "8g", 0, 0.5, 0.1244], ["In", "2b", 0, 0, 0.5]], "relaxed_in": "r²SCAN", "starting_structure": "a calculated one from the Alexandria database"}, "values": {"sites": {"Mg": {"Vzz_1e21_V_per_m2": -0.97, "asymmetry": 0.0, "isotope": "25Mg", "quadrupole_coupling_size_MHz": 4.69, "highest_NQR_line_MHz": 1.41}, "Au1": {"Vzz_1e21_V_per_m2": 3.27, "asymmetry": 0.0, "Vzz_axis": "along c (along its bonds to In and Mg)", "isotope": "197Au", "quadrupole_coupling_size_MHz": 43.3, "highest_NQR_line_MHz": 21.7}, "Au2": {"Vzz_1e21_V_per_m2": -15.4, "asymmetry": 0.14, "Vzz_axis": "along c (towards a neighbouring Au)", "isotope": "197Au", "quadrupole_coupling_size_MHz": 204, "highest_NQR_line_MHz": 102}, "In": {"Vzz_1e21_V_per_m2": -1.21, "asymmetry": 0.0, "isotope": "115In", "quadrupole_coupling_size_MHz": 22.6, "highest_NQR_line_MHz": 3.76}}}, "ground_state": {"method": "r²SCAN", "program": "dft", "energy_above_hull_meV_per_atom": 38, "magnetic_order": "none"}, "notes_on_the_results": {"notes": ["At Au1, a coarser mesh of k-points changes the gradient by 14%.", "By Löwdin's projections in the DFT code, Au1's d orbitals hold 9.78 electrons, and dxy + dx²−y² − (dxz + dyz)/2 − dz² is +0.02, with z along the axis of Vzz; Au2's d orbitals hold 9.75 electrons, and dxy + dx²−y² − (dxz + dyz)/2 − dz² is +0.01, with z along the axis of Vzz. These counts move charge from anions to cations, so they compare only between sites with like neighbours, and to about 0.03 electron. A positive imbalance makes Vzz more positive, but uneven p orbitals, which aren't counted, often outweigh it.", "The gradient at Au1 and Au2 is less sure than the known error says. Those of linear gold(I) were 11 to 38% too small, and those of square-planar gold(III) up to 1.9 mm/s off, most of all where the measured one is near zero.", "At Mg and In, a coarser mesh of k-points may change the gradient by up to a quarter, or by 0.04 × 10²¹ V/m² where it is small.", "The remaining notes are on the crystal's structure and ground state.", "The crystal's relaxation began in space group Fmmm with 8 atoms in the primitive cell, and ended within 0.03 Å of the higher symmetry of space group I4/mmm.", "Another structure of this formula, one from Alexandria in space group Amm2, lies 19 meV per atom below the crystal."]}, "run_times": {"this_property": ["r²SCAN single point with electric field gradients (8 atoms, 3,087 k-points): 1.7 min on 4 vCPUs (Intel Xeon).", "r²SCAN single point with electric field gradients on a coarser k-mesh as a check (8 atoms, 1,600 k-points): 60 s on 4 vCPUs (Intel Xeon).", "r²SCAN single point (8 atoms, 600 k-points): 18 s on 4 vCPUs (AMD EPYC).", "Together these used 12 vCPU-minutes."]}}